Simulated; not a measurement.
{"material": "Pnma GeSe(100) on P4₂/mnm GeO₂(100)", "family": "junctions of semiconductors and insulators", "design": {"substrate": "GeO2", "film": "GeSe", "fit": 1}, "method": "One abrupt interface between two stoichiometric slabs in vacuum, at 0 K, with the film strained to the substrate. Indices are on the axes of each space group's standard setting. Each crystal was relaxed beforehand in r²SCAN+rVV10 in VASP. The learned potential PET-MAD ranked its faces and endings, and with D3 chose the arrangement, and but for magnetic metals and some other magnets set the film's thinning and inner displacements and each slab's far face, which DFT holds as they are. r²SCAN+rVV10 in our DFT code (PAW, 480 eV, dipole correction) relaxed up to 6 Å on each side of the interface, and the same atoms of each slab alone, for up to three pairs of endings. The values are those of the pair with the highest work of separation less the cost of its two cuts, which is the potential's less what the bare slabs gain in DFT. Band edges are those of the unstrained bulk crystals in HSE06, plus any spin–orbit shift from r²SCAN in VASP, lined up by the atoms' potentials in each slab's middle, and followed to the interface along any field there.", "check_against_measurements": {"summary": "The valence offsets were compared with published measurements on 103 pairs, whatever face was measured, and the conduction offsets on 40, many of them derived from measured gaps. They were 0.91 and 0.93 eV off (root mean square). Half of the valence offsets were within 0.38 eV, but 19 missed by over 1 eV, and the worst by 3.9 eV. Sorted afterwards, those with a face that is said to be made neutral by a partly filled plane, or with a warning of a field, did no better than predicting no change, and those with a gap of over 6 eV were about 1.2 eV off. The work and the dipole are unchecked. About a fifth of the library was added after this comparison: most of its magnets, ordered alloys and semimetals, every crystal of over 24 atoms, and those with Pr, Nd or a noble gas.", "properties": {"valence offset": {"bar": "missed, with a mean error in a change of 0.92 eV, against a bar of 0.35 and 1.76 for predicting no change", "least_change_taken_as_resolved": "0.95 eV"}, "conduction offset": {"bar": "missed, with a mean error in a change of 0.70 eV, against a bar of 0.35 and 1.42 for predicting no change", "least_change_taken_as_resolved": "0.95 eV"}}}, "warnings": ["Nothing tests how far the two crystals would react in time, or whether this interface could be grown. Other faces, endings or oxygen contents can give very different values."], "caution": "Some of these results are doubtful; see the notes after them.", "substrate": {"formula": "GeO2", "space_group": "P4_2/mnm", "lattice_lengths_A": [4.4, 4.4, 2.875], "face": "(100)", "cells_in_the_ending": 1, "outer_planes_before_relaxing": "O, Ge at 0.9 Å, O at 1.7 Å, O at 2.2 Å", "on_the_relaxed_bare_face": "each element's outermost atom lies at a depth of 0.0 Å for O and 1.0 Å for Ge", "hse06_gap_eV": 3.75, "r2scan_rvv10_gap_without_spin_orbit_coupling_eV": 2.51, "spin_orbit_coupling_included": true, "bare_ionisation_energy_eV": 9.57, "bare_electron_affinity_eV": 5.82}, "film": {"formula": "GeSe", "space_group": "Pnma", "lattice_lengths_A": [10.904, 3.785, 4.571], "face": "(100)", "cells_in_the_ending": 1, "outer_planes_before_relaxing": "GeSe, GeSe at 2.6 Å", "on_the_relaxed_bare_face": "each element's outermost atom lies at a depth of 0.0 Å for Ge and 0.2 Å for Se", "note": "The lattice lengths are the unstrained crystal's, and the bare levels the strained film's.", "hse06_gap_eV": 1.33, "r2scan_rvv10_gap_without_spin_orbit_coupling_eV": 1.04, "spin_orbit_coupling_included": true, "bare_ionisation_energy_eV": 4.9, "bare_electron_affinity_eV": 3.57}, "fit": "3 cells of GeSe(100) on 4 of GeO₂(100), with [001] along [010], in 50.6 Å² and 156 atoms; the film is strained by +1.3% and −3.8% in the plane and +1.0% along its normal", "values": {"valence_offset_eV": 3.96, "conduction_offset_eV": 1.54, "work_of_separation_J_per_m2": 0.31, "shortest_distance_across_A": 2.95, "interface_dipole_eV": -0.72, "alignment": "a broken gap (type III), with the lower conduction edge in GeO₂ and the higher valence edge in GeSe"}, "standard_errors": {"valence_offset_eV": 0.2, "conduction_offset_eV": 0.2, "interface_dipole_eV": 0.2}, "definitions": {"valence_offset_eV": "The film's valence edge less the substrate's.", "conduction_offset_eV": "The film's conduction edge less the substrate's.", "work_of_separation_J_per_m2": "The energy to part the interface into two relaxed slabs, with the film still strained.", "shortest_distance_across_A": "The shortest distance between an atom of the substrate and one of the film.", "interface_dipole_eV": "How far joining raises the film's levels against the substrate's, from where a common vacuum level puts them.", "standard_errors": "Rough allowances for tied endings, a field in a slab, charge in r²SCAN's bands or a semimetal's gap on the k-mesh. They aren't statistical, and leave out the method's own error."}, "search": ["the learned potential PET-MAD, with D3's dispersion, relaxed 32 placings, and has a work of separation of 0.43 J/m² for this one", "GeO₂ ends, before relaxing and in one cell of its face, in O, Ge at 0.9 Å, O at 1.7 Å, O at 2.2 Å", "GeSe ends, before relaxing and in one cell of its face, in GeSe, GeSe at 2.6 Å"], "other_endings": [], "bonding": "shortest distance across 2.95 Å (Ge–O, the film's atom first); contacts within 1.17 times their covalent radii and 0.7 Å of both atoms' shortest: none", "structure": {"cell_A": [[0.0, 4.4, 0.0], [-11.501, 0.0, 0.0], [0.0, 0.0, 60.48]], "symbols": "O Ge O O Ge O O Ge O O Ge O O Ge O O Ge O O Ge O O Ge O O Ge O O Ge O O Ge O O Ge O O Ge O O Ge O O Ge O O Ge O O Ge O O Ge O O Ge O O Ge O O Ge O O Ge O O Ge O O Ge O O Ge O O Ge O O Ge O O Ge O O Ge O O Ge O O Ge O O Ge O Ge Se Se Ge Ge Se Se Ge Ge Se Se Ge Ge Se Se Ge Ge Se Se Ge Ge Se Se Ge Ge Se Se Ge Ge Se Se Ge Ge Se Se Ge Ge Se Se Ge Ge Se Se Ge Ge Se Se Ge Ge Se Se Ge Ge Se Se Ge Ge Se Se Ge", "substrate_atoms": 96, "positions_from_the_learned_potential_A": [[-8.63, 1.6, 7.7], [-7.19, 2.12, 8.67], [-8.63, 3.2, 9.44], [-7.19, 0.92, 10.06], [-8.63, 0.0, 10.87], [-7.19, 3.54, 11.72], [-8.63, 1.34, 12.22], [-7.19, 2.2, 13.07], [-8.63, 3.06, 13.93], [-7.19, 0.86, 14.42], [-8.63, 0.0, 15.27], [-7.19, 3.54, 16.13], [-8.63, 1.34, 16.62], [-7.19, 2.2, 17.47], [-8.63, 3.06, 18.33], [-7.19, 0.86, 18.82], [-8.63, 0.0, 19.67], [-7.19, 3.56, 20.55], [-8.62, 1.34, 21.06], [-7.19, 2.21, 21.87], [-8.63, 3.12, 22.72], [-7.19, 1.01, 23.32], [-8.63, 4.34, 24.06], [-7.19, 3.84, 25.08], [-5.75, 1.6, 7.7], [-4.31, 2.12, 8.67], [-5.75, 3.2, 9.44], [-4.31, 0.92, 10.06], [-5.75, 0.0, 10.87], [-4.31, 3.54, 11.72], [-5.75, 1.34, 12.22], [-4.31, 2.2, 13.07], [-5.75, 3.06, 13.93], [-4.31, 0.86, 14.42], [-5.75, 0.0, 15.27], [-4.31, 3.54, 16.13], [-5.75, 1.34, 16.62], [-4.31, 2.2, 17.47], [-5.75, 3.06, 18.33], [-4.31, 0.86, 18.82], [-5.75, 0.0, 19.67], [-4.31, 3.56, 20.55], [-5.75, 1.35, 21.06], [-4.31, 2.21, 21.87], [-5.75, 3.12, 22.73], [-4.31, 1.01, 23.32], [-5.75, 4.35, 24.07], [-4.3, 3.84, 25.08], [-2.88, 1.6, 7.7], [-1.44, 2.12, 8.67], [-2.88, 3.2, 9.44], [-1.44, 0.92, 10.06], [-2.88, 0.0, 10.87], [-1.44, 3.54, 11.72], [-2.88, 1.34, 12.22], [-1.44, 2.2, 13.07], [-2.88, 3.06, 13.93], [-1.44, 0.86, 14.42], [-2.88, 0.0, 15.27], [-1.44, 3.54, 16.13], [-2.88, 1.34, 16.62], [-1.44, 2.2, 17.47], [-2.88, 3.06, 18.33], [-1.44, 0.86, 18.82], [-2.88, 0.0, 19.67], [-1.44, 3.55, 20.55], [-2.88, 1.34, 21.06], [-1.44, 2.21, 21.86], [-2.88, 3.12, 22.72], [-1.44, 1.01, 23.32], [-2.87, 4.34, 24.06], [-1.43, 3.81, 25.06], [-0.0, 1.6, 7.7], [-10.06, 2.12, 8.67], [-11.5, 3.2, 9.44], [-10.06, 0.92, 10.06], [-11.5, 0.0, 10.87], [-10.06, 3.54, 11.72], [-0.0, 1.34, 12.22], [-10.06, 2.2, 13.07], [0.0, 3.06, 13.93], [-10.06, 0.86, 14.42], [0.0, 0.0, 15.27], [-10.06, 3.54, 16.13], [0.0, 1.34, 16.62], [-10.06, 2.2, 17.47], [0.0, 3.06, 18.33], [-10.06, 0.86, 18.82], [0.0, 0.0, 19.67], [-10.06, 3.55, 20.55], [-0.0, 1.34, 21.06], [-10.06, 2.21, 21.86], [-11.5, 3.12, 22.71], [-10.06, 1.01, 23.32], [-11.5, 4.33, 24.06], [-10.07, 3.81, 25.06], [-2.13, 1.0, 52.78], [-0.22, 2.72, 52.61], [-2.13, 0.53, 50.29], [-0.21, 3.22, 50.12], [-2.13, 2.21, 47.22], [-0.21, 0.51, 46.98], [-2.12, 2.71, 44.7], [-0.21, 0.0, 44.47], [-2.13, 0.98, 41.71], [-0.21, 2.67, 41.47], [-2.12, 0.47, 39.19], [-0.21, 3.18, 38.96], [-2.13, 2.21, 36.2], [-0.21, 0.51, 35.96], [-2.12, 2.71, 33.69], [-0.21, 0.0, 33.45], [-1.94, 1.07, 30.52], [-0.03, 2.78, 30.39], [-1.95, 0.61, 28.04], [-0.03, 3.28, 27.87], [-5.97, 1.0, 52.78], [-4.05, 2.72, 52.61], [-5.97, 0.53, 50.29], [-4.05, 3.22, 50.12], [-5.96, 2.21, 47.22], [-4.05, 0.51, 46.98], [-5.96, 2.71, 44.7], [-4.04, 0.0, 44.47], [-5.96, 0.98, 41.71], [-4.04, 2.67, 41.47], [-5.96, 0.47, 39.19], [-4.04, 3.18, 38.96], [-5.96, 2.21, 36.2], [-4.05, 0.51, 35.96], [-5.96, 2.71, 33.69], [-4.04, 0.0, 33.45], [-5.77, 1.07, 30.51], [-3.86, 2.78, 30.4], [-5.78, 0.59, 28.02], [-3.86, 3.27, 27.87], [-9.8, 1.0, 52.78], [-7.88, 2.72, 52.61], [-9.8, 0.53, 50.29], [-7.88, 3.22, 50.12], [-9.8, 2.21, 47.22], [-7.88, 0.51, 46.98], [-9.79, 2.71, 44.7], [-7.87, 0.0, 44.47], [-9.8, 0.98, 41.71], [-7.88, 2.67, 41.47], [-9.79, 0.47, 39.19], [-7.88, 3.18, 38.96], [-9.8, 2.21, 36.2], [-7.88, 0.51, 35.96], [-9.79, 2.71, 33.69], [-7.87, 0.0, 33.45], [-9.6, 1.07, 30.52], [-7.69, 2.79, 30.4], [-9.61, 0.61, 28.04], [-7.7, 3.27, 27.87]], "relaxed_positions_A": [[-8.63, 1.6, 7.7], [-7.19, 2.12, 8.67], [-8.63, 3.2, 9.44], [-7.19, 0.92, 10.06], [-8.63, 0.0, 10.87], [-7.19, 3.54, 11.72], [-8.63, 1.34, 12.22], [-7.19, 2.2, 13.07], [-8.63, 3.06, 13.93], [-7.19, 0.86, 14.42], [-8.63, 0.0, 15.27], [-7.19, 3.54, 16.13], [-8.63, 1.34, 16.62], [-7.19, 2.2, 17.47], [-8.63, 3.06, 18.33], [-7.19, 0.86, 18.82], [-8.63, 0.0, 19.67], [-7.19, 3.54, 20.53], [-8.62, 1.34, 21.04], [-7.19, 2.21, 21.88], [-8.62, 3.12, 22.69], [-7.19, 1.0, 23.31], [-8.63, 4.32, 24.07], [-7.19, 3.8, 25.05], [-5.75, 1.6, 7.7], [-4.31, 2.12, 8.67], [-5.75, 3.2, 9.44], [-4.31, 0.92, 10.06], [-5.75, 0.0, 10.87], [-4.31, 3.54, 11.72], [-5.75, 1.34, 12.22], [-4.31, 2.2, 13.07], [-5.75, 3.06, 13.93], [-4.31, 0.86, 14.42], [-5.75, 0.0, 15.27], [-4.31, 3.54, 16.13], [-5.75, 1.34, 16.62], [-4.31, 2.2, 17.47], [-5.75, 3.06, 18.33], [-4.31, 0.86, 18.82], [-5.75, 0.0, 19.67], [-4.31, 3.54, 20.53], [-5.75, 1.34, 21.04], [-4.31, 2.2, 21.88], [-5.75, 3.12, 22.7], [-4.31, 1.0, 23.31], [-5.75, 4.33, 24.08], [-4.31, 3.8, 25.05], [-2.88, 1.6, 7.7], [-1.44, 2.12, 8.67], [-2.88, 3.2, 9.44], [-1.44, 0.92, 10.06], [-2.88, 0.0, 10.87], [-1.44, 3.54, 11.72], [-2.88, 1.34, 12.22], [-1.44, 2.2, 13.07], [-2.88, 3.06, 13.93], [-1.44, 0.86, 14.42], [-2.88, 0.0, 15.27], [-1.44, 3.54, 16.13], [-2.88, 1.34, 16.62], [-1.44, 2.2, 17.47], [-2.88, 3.06, 18.33], [-1.44, 0.86, 18.82], [-2.88, 0.0, 19.67], [-1.44, 3.54, 20.52], [-2.88, 1.34, 21.04], [-1.44, 2.2, 21.87], [-2.88, 3.12, 22.69], [-1.43, 1.0, 23.31], [-2.87, 4.33, 24.07], [-1.43, 3.77, 25.03], [-0.0, 1.6, 7.7], [-10.06, 2.12, 8.67], [-11.5, 3.2, 9.44], [-10.06, 0.92, 10.06], [-11.5, 0.0, 10.87], [-10.06, 3.54, 11.72], [-0.0, 1.34, 12.22], [-10.06, 2.2, 13.07], [0.0, 3.06, 13.93], [-10.06, 0.86, 14.42], [0.0, 0.0, 15.27], [-10.06, 3.54, 16.13], [0.0, 1.34, 16.62], [-10.06, 2.2, 17.47], [0.0, 3.06, 18.33], [-10.06, 0.86, 18.82], [0.0, 0.0, 19.67], [-10.06, 3.54, 20.52], [0.0, 1.34, 21.04], [-10.06, 2.2, 21.87], [-11.5, 3.12, 22.68], [-10.06, 1.0, 23.31], [-11.5, 4.32, 24.07], [-10.06, 3.77, 25.04], [-1.97, 1.09, 52.7], [-0.05, 2.81, 52.53], [-1.97, 0.61, 50.21], [-0.05, 3.31, 50.04], [-1.97, 2.29, 47.14], [-0.05, 0.6, 46.9], [-1.96, 2.79, 44.62], [-0.05, 0.09, 44.39], [-1.97, 1.06, 41.63], [-0.05, 2.76, 41.39], [-1.96, 0.56, 39.11], [-0.05, 3.26, 38.88], [-1.97, 2.29, 36.12], [-0.05, 0.6, 35.88], [-1.96, 2.79, 33.61], [-0.05, 0.09, 33.37], [-1.96, 1.04, 30.53], [-0.04, 2.75, 30.38], [-1.96, 0.55, 28.04], [-0.03, 3.23, 27.89], [-5.81, 1.09, 52.7], [-3.89, 2.81, 52.53], [-5.8, 0.61, 50.21], [-3.89, 3.31, 50.04], [-5.8, 2.29, 47.14], [-3.89, 0.6, 46.9], [-5.79, 2.79, 44.62], [-3.88, 0.09, 44.39], [-5.8, 1.06, 41.63], [-3.88, 2.76, 41.39], [-5.8, 0.56, 39.11], [-3.88, 3.26, 38.88], [-5.8, 2.29, 36.12], [-3.89, 0.6, 35.88], [-5.79, 2.79, 33.61], [-3.88, 0.09, 33.37], [-5.78, 1.03, 30.51], [-3.88, 2.75, 30.41], [-5.78, 0.54, 28.01], [-3.86, 3.21, 27.9], [-9.64, 1.09, 52.7], [-7.72, 2.81, 52.53], [-9.64, 0.61, 50.21], [-7.72, 3.31, 50.04], [-9.64, 2.29, 47.14], [-7.72, 0.6, 46.9], [-9.63, 2.79, 44.62], [-7.71, 0.09, 44.39], [-9.63, 1.06, 41.63], [-7.72, 2.76, 41.39], [-9.63, 0.56, 39.11], [-7.71, 3.26, 38.88], [-9.64, 2.29, 36.12], [-7.72, 0.6, 35.88], [-9.63, 2.79, 33.61], [-7.71, 0.09, 33.37], [-9.62, 1.04, 30.53], [-7.7, 2.75, 30.4], [-9.61, 0.55, 28.04], [-7.7, 3.21, 27.9]], "largest_force_eV_per_A": 0.085}, "notes_on_the_results": {"warnings": ["The slab of GeO₂ carries a field, by which its levels are put 0.12 eV lower at the interface than in its middle. The values are less sure for that.", "In r²SCAN's narrower gaps the two crystals' bands overlap, so charge that passes between them may make the offsets too small.", "The calculated cell of GeSe differs in shape from its measured one by over 5%, so the fit and the strains may not be the real crystal's."]}, "run_times": ["structure search with the learned potential PET-MAD and D3 (156 atoms): 443 s on 16 vCPUs (AMD EPYC).", "r²SCAN+rVV10 potentials and edges of a bulk crystal in our DFT code, 2 runs (6 to 8 atoms): 4 to 7 s each on 16 vCPUs (AMD EPYC).", "HSE06 band edges of a bulk crystal in our DFT code, 2 runs (6 to 8 atoms): 5 to 10 s each on 16 vCPUs (AMD EPYC).", "r²SCAN+rVV10 relaxation of a slab in our DFT code, 3 runs (60 to 156 atoms): 89 to 1,414 s each on 16 vCPUs (Intel Xeon).", "r²SCAN+rVV10 single point of a slab in our DFT code, 3 runs (60 to 156 atoms): 56 to 848 s each on 16 vCPUs (Intel Xeon)."]}